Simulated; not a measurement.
{"formula": "C14H7Cl2FN2O3", "space_group": "P-1", "property": "refractive index and optical absorption", "method": {"name": "r²SCAN+rVV10 by independent particles, moved to HSE06's gap, without excitons, local fields, phonons or spin–orbit coupling", "program": "dft", "known_error": "In our tests on three crystals of molecules or rare-gas atoms the refractive index was 6 to 9% too high, partly because their relaxed cells are denser than the measured ones."}, "notes": ["Local fields, which are strong in a molecule or a molecular ion, would lower the index most along its bonds, and can halve the birefringence, though they hardly changed a carbonate's.", "The onsets rest on HSE06's gap, which is too narrow in such crystals, and leave out excitons, which lower a real edge and so take back much of that error, or reverse it. In our two tests, that gap lay 0.3 and 0.4 eV above the measured edge of absorption.", "Coordinates of k are in the reciprocal axes of the conventional cell.", "The remaining notes are on the crystal's structure and ground state.", "In a crystal of molecules, the gap in r²SCAN+rVV10 was typically 35 to 45% narrower than by G₀W₀ in our tests."], "caution": "The crystal's structure or ground state is in some doubt; see the notes after the results.", "structure": {"cell": {"a": 8.467, "b": 9.208, "c": 9.7, "alpha": 65.64, "beta": 76.98, "gamma": 70.14}, "sites": [["C", "2i", -0.0015, 0.4234, 0.3786], ["C", "2i", 0.0528, 0.7151, 0.5162], ["C", "2i", 0.0736, 0.1429, 0.5733], ["C", "2i", 0.1006, 0.4447, 0.7268], ["C", "2i", 0.2192, 0.7147, 0.518], ["C", "2i", 0.2586, 0.4533, 0.7343], ["C", "2i", 0.2491, 0.0361, 0.1395], ["C", "2i", 0.2342, 0.9528, 0.9517], ["C", "2i", 0.2774, 0.8746, 0.2483], ["C", "2i", 0.2607, 0.7891, 0.0517], ["C", "2i", 0.3145, 0.5892, 0.6341], ["C", "2i", 0.2841, 0.7492, 0.2012], ["C", "2i", 0.437, 0.8548, 0.4373], ["C", "2i", 0.4615, 0.7705, 0.604], ["H", "2i", 0.0546, 0.3408, 0.8064], ["H", "2i", 0.1967, 0.1649, 0.5632], ["H", "2i", 0.2161, 0.9872, 0.8343], ["H", "2i", 0.3379, 0.3548, 0.8196], ["H", "2i", 0.3087, 0.6221, 0.2802], ["H", "2i", 0.3588, 0.8282, 0.6725], ["H", "2i", 0.4182, 0.2278, 0.3766], ["O", "2i", 0.0526, 0.0067, 0.6517], ["O", "2i", 0.4661, 0.6, 0.6479], ["O", "2i", 0.4693, 0.071, 0.6592], ["N", "2i", 0.2299, 0.0725, -0.0032], ["N", "2i", 0.2988, 0.831, 0.4034], ["Cl", "2i", 0.2315, 0.2031, 0.1861], ["Cl", "2i", 0.2657, 0.6364, -0.0103], ["F", "2i", 0.1575, 0.4256, 0.3777]], "relaxed_in": "r²SCAN+rVV10", "starting_structure": "a measured one from the Crystallography Open Database"}, "values": {"refractive_index_at_long_wavelengths": 1.83, "electronic_permittivity": 3.33, "refractive_index_at_589_nm": 1.9, "refractive_index_at_589_nm_by_polarisation": {"at 56° from a": 1.71, "at 37° from c": 1.9, "at 38° from b": 2.06}, "birefringence_at_long_wavelengths": 0.292, "birefringence_at_589_nm": 0.349, "abbe_number": 14, "onset_of_direct_absorption_at_1_per_μm_eV": 3.22, "onset_above_band_gap_eV": 0.02, "onset_of_direct_absorption_at_10_per_μm_eV": 3.4, "direct_absorption_at_589_nm_per_μm": 0, "efficiency_of_an_ideal_solar_cell_0.5_μm_thick_by_direct_absorption_percent": 2.7}, "ground_state": {"method": "r²SCAN+rVV10", "program": "dft", "energy_above_hull_meV_per_atom": 345, "magnetic_order": "none"}, "notes_on_the_results": {"notes": ["Every transition is moved up by 0.85 eV, which makes the least direct gap 3.22 eV, as in HSE06. That is also its band gap, to within 0.02 eV.", "The transition across r²SCAN+rVV10's least direct gap, at the zone-boundary point k = (0.5, 0.5, 0.5), is forbidden or nearly so: its Kane energy 2|p|²/m is under 0.01 eV. The first transition at that point whose mean Kane energy is 1 eV or more lies 1.33 eV higher.", "Some polarisation reaches 1 per μm at 3.22 eV, and each has done so by 3.83 eV. But they don't all reach it at once until 4.06 eV.", "Up to 10 eV, the mean ε₂, smoothed by 0.1 eV, has 8 peaks, of which the lowest in energy and the most prominent are 1.6 at 3.5 eV, 2.8 at 4.9 eV, 3.2 at 5.3 eV and 2.3 at 6.8 eV.", "The remaining notes are on the crystal's structure and ground state.", "The crystal's relaxation moved far from the starting structure.", "Its volume ends 6% smaller than in the measured structure from which it began. The calculation leaves out thermal and zero-point expansion."]}, "run_times": {"this_property": ["HSE06 single point with band energies (58 atoms, 18 k-points, bands at 6 k-points): 32 s on 32 vCPUs (Intel Xeon).", "r²SCAN+rVV10 single point with independent-particle optics (58 atoms, 36 k-points, 262 bands, k·p interpolation between the k-points): 1.8 min on 16 vCPUs (AMD EPYC).", "r²SCAN+rVV10 single point with independent-particle optics (58 atoms, 36 k-points, 1 k-point for the optics, 77 empty bands): 71 s on 16 vCPUs (Intel Xeon).", "Together these used 65 vCPU-minutes."]}}